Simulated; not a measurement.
{"formula": "C12H11N3O5", "space_group": "P2_1", "property": "effective masses", "method": {"name": "r²SCAN+rVV10 without spin–orbit coupling or phonons, as the bare bands' conductivity masses, averaged over each edge's carriers at 300 K", "program": "The DFT code and BoltzTraP2 26.3.1"}, "notes": ["A carrier's mass is the harmonic mean over directions.", "The distance to the next band is the least at one k-point, among the states within 0.1 eV of the edge.", "A density-of-states mass gives the effective density of states at 300 K, and can lie under the conductivity mass where a band isn't parabolic.", "Values are capped at 50 mₑ. A heavier mass is only rough, and the interpolation's noise can make it far too light.", "Coordinates of k are in the reciprocal axes of the conventional cell.", "The remaining notes are on the crystal's structure and ground state.", "In a crystal of molecules, the gap in r²SCAN+rVV10 was typically 35 to 45% narrower than by G₀W₀ in our tests."], "values": {"electron_mass_mₑ": 18, "electron_masses_by_direction_mₑ": {"along b": 13, "at 2° from a": 14, "at 2° from the normal to the ab plane": "over 50"}, "electron_density_of_states_mass_mₑ": 7.5, "effective_density_of_conduction_states_at_300_K_per_cm3": 5.1e+20, "conduction_bottom_at": "zone-boundary point k = (0, 0, 0.5)", "distance_to_the_next_conduction_band_eV": 0.04, "hole_mass_mₑ": 4.6, "hole_masses_by_direction_mₑ": {"along b": 1.6, "at 2° from c": "over 50", "at 2° from the normal to the bc plane": "over 50"}, "hole_density_of_states_mass_mₑ": 9.0, "effective_density_of_valence_states_at_300_K_per_cm3": 6.8e+20, "valence_top_at": "near k = (0.07, 0.48, −0.02)", "distance_to_the_next_valence_band_eV": 0.0}, "structure": {"cell": {"a": 10.89, "b": 4.506, "c": 11.806, "beta": 97.84}, "sites": [["C", "2a", 0.0607, 0, 0.2697], ["C", "2a", 0.1283, 0.3228, 0.4384], ["C", "2a", 0.14, 0.9056, 0.9116], ["C", "2a", 0.1472, 0.2199, 0.3316], ["C", "2a", 0.2095, 0.5233, 0.499], ["C", "2a", 0.2143, 0.6911, 0.9667], ["C", "2a", 0.25, 0.3201, 0.2802], ["C", "2a", 0.2589, 0.9184, 0.7609], ["C", "2a", 0.3101, 0.6258, 0.451], ["C", "2a", 0.3156, 0.5801, 0.9162], ["C", "2a", 0.3295, 0.5303, 0.3422], ["C", "2a", 0.3362, 0.7014, 0.8099], ["H", "2a", 0.0485, 0.2429, 0.4751], ["H", "2a", 0.0605, 0.997, 0.9453], ["H", "2a", 0.1048, 0.1823, 0.7672], ["H", "2a", 0.1952, 0.6058, 0.0481], ["H", "2a", 0.1917, 0.5972, 0.5822], ["H", "2a", 0.1933, 0.0537, 0.1624], ["H", "2a", 0.2715, 1.0251, 0.681], ["H", "2a", 0.3746, 0.7849, 0.4945], ["H", "2a", 0.373, 0.2885, 0.044], ["H", "2a", 0.4118, 0.6217, 0.7673], ["H", "2a", 0.4535, 0.2704, 0.9253], ["O", "2a", 0.0328, 0.421, 0.6874], ["O", "2a", 0.0874, 0.9031, 0.1738], ["O", "2a", 0.2695, 0.2095, 0.1808], ["O", "2a", 0.4329, 0.6432, 0.1906], ["O", "2a", 0.4841, 0.2769, 0.6397], ["N", "2a", 0.1625, 0.016, 0.8106], ["N", "2a", 0.3898, 0.3691, 0.9676], ["N", "2a", 0.4323, 0.656, 0.2951]], "relaxed_in": "r²SCAN+rVV10", "starting_structure": "a measured one from the Crystallography Open Database"}, "ground_state": {"method": "r²SCAN+rVV10", "program": "dft", "energy_above_hull_meV_per_atom": 290, "magnetic_order": "none"}, "notes_on_the_results": {"notes": ["Electrons, whose edge lies at the zone-boundary point k = (0, 0, 0.5): 12.6 mₑ along b, 13.7 at 2° from a and 63 at 2° from the normal to the ab plane, with a harmonic mean of 17.9. Their density-of-states mass, with all bands and valleys, is 7.48 mₑ. At the edge's own wavevector, the next band lies 0.15 eV higher. Among the states within 0.1 eV of the edge, that vertical distance falls to about 0.04 eV.", "Holes, whose edge lies at a point near k = (0.07, 0.48, −0.02): 1.58 mₑ along b, 59 at 2° from c and 170 at 2° from the normal to the bc plane, with a harmonic mean of 4.57. Their density-of-states mass, with all bands and valleys, is 9.01 mₑ. At the edge's own wavevector, the next band lies 0.02 eV lower. Among the states within 0.1 eV of the edge, that vertical distance falls to zero."], "on_the_method": {"known_error": "We have no test on crystals of molecules or on bands as narrow as its electrons' and holes', whose masses depend strongly on the functional, and whose real carriers often hop as small polarons."}}, "run_times": {"this_property": ["r²SCAN+rVV10 single point with band energies, 6 runs (62 atoms, 20 k-points): from 7 s (bands at 1 k-point) to 3.9 min (bands at 320 k-points) on 16 vCPUs, summing to 8.3 min.", "BoltzTraP2, band interpolation and Boltzmann transport (62 atoms, 6 bands, 251 irreducible k-points): 4 s on 4 vCPUs (AMD EPYC).", "Together these used 2.2 vCPU-hours."]}}